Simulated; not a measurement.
{"formula": "C16H17ClO4", "space_group": "P-1", "property": "orbital make-up of the electronic states", "method": {"name": "r²SCAN+rVV10, with Löwdin's projections of the states", "program": "our DFT code", "known_error": "In our tests on 61 crystals, our DFT code and VASP agreed within 0.05 eV on a centre and 1 point on a share nine times in ten, but another choice of orbitals often changes a share by 10 to 60% of itself, and typically moves a centre by 0.1 eV, or by 0.3 for an early metal's d and 0.7 for a metal's p."}, "notes": ["Our DFT code projects the states on free atoms' orbitals, made orthogonal by Löwdin's method, and our own script averages over energy, so counts and shares are approximate.", "A shell's centre is the mean energy of the middle 80% of its filled states, over all its element's atoms, and its marks are the means around their 10% and 90% points. Its count includes its share of the bonds, so a formally empty shell has one too.", "What a shell has below the lowest energy that is counted, as in the 2s bands of N, O and F, is left out, so its count can be short.", "Energies are from the valence-band top, and states are counted down to −12 eV. A shell may have gaps between its marks, so its centre is a mean and needn't be a level. Weight in a distant band can pull a mark far out, and the centre too.", "The shares of the highest filled and the lowest empty state are means over any states that are degenerate with them. Those within 0.3 eV can differ, since a flatter band nearby can outweigh that state.", "The rest of the states lies in shells that aren't named, such as most elements' outer s, or in no orbital, as between the atoms.", "The remaining notes are on the crystal's structure and ground state.", "In a crystal of molecules, the gap in r²SCAN+rVV10 was typically 35 to 45% narrower than by G₀W₀ in our tests."], "structure": {"cell": {"a": 8.936, "b": 9.42, "c": 9.517, "alpha": 74.71, "beta": 72.57, "gamma": 74.08}, "sites": [["C", "2i", 0.0221, 0.1961, 0.3075], ["C", "2i", 0.092, 0.0501, 0.2834], ["C", "2i", 0.0936, 0.3167, 0.2244], ["C", "2i", 0.114, 0.5082, 0.6514], ["C", "2i", 0.1548, 0.2389, 0.791], ["C", "2i", 0.1651, 0.3425, 0.6556], ["C", "2i", 0.2096, 0.0852, 0.7942], ["C", "2i", 0.2313, 0.2891, 0.5217], ["C", "2i", 0.2349, 0.0232, 0.1748], ["C", "2i", 0.2392, 0.2856, 0.1183], ["C", "2i", 0.2545, 0.7568, 0.2291], ["C", "2i", 0.2768, 0.0339, 0.6592], ["C", "2i", 0.287, 0.1365, 0.5226], ["C", "2i", 0.3101, 0.1417, 0.093], ["C", "2i", 0.3398, 0.7806, 0.7866], ["C", "2i", 0.4432, 0.6952, 0.3739], ["H", "2i", 0.0339, 0.9595, 0.3519], ["H", "2i", 0.0876, 0.7865, 0.6055], ["H", "2i", 0.1024, 0.2785, 0.896], ["H", "2i", 0.1018, 0.5701, 0.5394], ["H", "2i", 0.1261, 0.7706, 0.2417], ["H", "2i", 0.2028, 0.5498, 0.6796], ["H", "2i", 0.2001, 0.0071, 0.901], ["H", "2i", 0.2193, 0.7724, 0.857], ["H", "2i", 0.2393, 0.3688, 0.4152], ["H", "2i", 0.3236, 0.6659, 0.169], ["H", "2i", 0.3381, 0.0945, 0.419], ["H", "2i", 0.4014, 0.6727, 0.7544], ["H", "2i", 0.4077, 0.8096, 0.8496], ["H", "2i", 0.4213, 0.1221, 0.008], ["H", "2i", 0.4486, 0.6599, 0.4909], ["H", "2i", 0.5115, 0.605, 0.3123], ["H", "2i", 0.4955, 0.7946, 0.324], ["O", "2i", 0.0358, 0.4618, 0.2406], ["O", "2i", 0.2781, 0.7279, 0.3726], ["O", "2i", 0.3107, 0.8862, 0.1359], ["O", "2i", 0.3331, 0.8865, 0.6501], ["Cl", "2i", 0.3322, 0.4328, 0.0139]], "relaxed_in": "r²SCAN+rVV10", "starting_structure": "a measured one from the Crystallography Open Database"}, "values": {"filled_shells": {"C 2p": {"electrons_per_atom": 2.7, "centre_eV": -5.29, "lower_mark_eV": -9.4, "upper_mark_eV": -1.3}, "H 1s": {"electrons_per_atom": 0.7, "centre_eV": -5.76, "lower_mark_eV": -9.8, "upper_mark_eV": -2.7}, "O 2p": {"electrons_per_atom": 4.2, "centre_eV": -4.63, "lower_mark_eV": -8.5, "upper_mark_eV": -1.3}, "Cl 3p": {"electrons_per_atom": 5.1, "centre_eV": -3.73, "lower_mark_eV": -6.9, "upper_mark_eV": -1.9}}, "shares_within_0.3_eV_of_the_valence_band_top_percent": {"C 2p": 63, "O 2p": 30, "H 1s": 4, "Cl 3p": 2, "the rest": 1}, "shares_within_0.3_eV_of_the_conduction_band_bottom_percent": {"C 2p": 88, "Cl 3p": 2, "H 1s": 2, "O 2p": 1, "the rest": 9}, "shares_of_the_highest_filled_state_percent": {"C 2p": 60, "O 2p": 32, "H 1s": 3, "Cl 3p": 3, "the rest": 1}, "shares_of_the_lowest_empty_state_percent": {"C 2p": 87, "Cl 3p": 2, "H 1s": 1, "O 2p": 1, "the rest": 9}}, "ground_state": {"method": "r²SCAN+rVV10", "program": "our DFT code", "energy_above_hull_meV_per_atom": 243, "magnetic_order": "none"}, "notes_on_the_results": {"notes": ["The remaining notes are on the crystal's structure and ground state.", "Its volume ends 6% smaller than in the measured structure from which it began. The calculation leaves out thermal and zero-point expansion."]}, "run_times": {"this_property": ["Our DFT code, r²SCAN+rVV10 single point with density of states (76 atoms, 3×3×3 k-mesh, 7×7×7 k-mesh for the density of states): 5.1 min on 16 vCPUs (AMD EPYC)."]}}